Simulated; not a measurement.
{"formula": "Ba2InGe3", "space_group": "Cm", "property": "electric field gradients and quadrupole couplings", "method": {"name": "r²SCAN", "program": "dft", "known_error": "In our tests on 74 crystals, 83 quadrupole couplings of various elements lay typically 10% from the measured ones, and within 25% four times in five, though small ones can be far off."}, "notes": ["The gradients are for atoms at rest. Vzz is the tensor's principal value of largest size. A coupling is the size of eQVzz/h, for the isotope's tabulated quadrupole moment Q (Stone, IAEA, INDC(NDS)-0833, 2021). A site's number counts its element's sites in the structure's order.", "Spin–orbit coupling is left out, which can move the gradients at and beside In. In our tests it moved some heavy elements' by next to nothing, and Bi's in Bi₂Se₃ by over half."], "caution": "Some of these results are doubtful; see the notes after them.", "values": {"sites": {"Ba1": {"Vzz_1e21_V_per_m2": 1.92, "asymmetry": 0.21, "isotope": "137Ba", "quadrupole_coupling_size_MHz": 11.0, "highest_NQR_line_MHz": 5.52}, "Ba2": {"Vzz_1e21_V_per_m2": -1.52, "asymmetry": 0.73, "isotope": "137Ba", "quadrupole_coupling_size_MHz": 8.65, "highest_NQR_line_MHz": 4.69}, "In": {"Vzz_1e21_V_per_m2": 0.67, "asymmetry": 0.17, "Vzz_axis": "at 74° to its shortest bond (to Ge)", "isotope": "115In", "quadrupole_coupling_size_MHz": 12.5, "highest_NQR_line_MHz": 2.08}, "Ge1": {"Vzz_1e21_V_per_m2": 6.29, "asymmetry": 0.87, "isotope": "73Ge", "quadrupole_coupling_size_MHz": 29.8, "highest_NQR_line_MHz": 4.65}, "Ge2": {"Vzz_1e21_V_per_m2": -6.73, "asymmetry": 0.46, "isotope": "73Ge", "quadrupole_coupling_size_MHz": 31.9, "highest_NQR_line_MHz": 5.22}, "Ge3": {"Vzz_1e21_V_per_m2": 3.74, "asymmetry": 0.34, "isotope": "73Ge", "quadrupole_coupling_size_MHz": 17.7, "highest_NQR_line_MHz": 2.92}}}, "structure": {"cell": {"a": 13.092, "b": 4.418, "c": 7.625, "beta": 125.69}, "sites": [["Ba", "2a", 0, 0, 0], ["Ba", "2a", 0.4973, 0, 0.5056], ["In", "2a", 0.2195, 0, 0.5562], ["Ge", "2a", 0.2935, 0, 0.9754], ["Ge", "2a", 0.7126, 0, 0.0528], ["Ge", "2a", 0.7888, 0, 0.4482]], "relaxed_in": "r²SCAN", "starting_structure": "a calculated one from the Alexandria database"}, "ground_state": {"method": "r²SCAN", "program": "dft", "energy_above_hull_meV_per_atom": 51, "magnetic_order": "none"}, "notes_on_the_results": {"notes": ["At In, a coarser mesh of k-points changes the gradient by 12%.", "By Löwdin's projections, In's p orbital along the axis of Vzz holds 0.69 electrons, and the two across it 0.70 each on average. These counts move charge from anions to cations, so they compare only between sites with like neighbours, and to about 0.03 electron. In our tests an imbalance of under 0.2 electron followed the gradient poorly.", "At Ba1, Ba2, Ge1, Ge2 and Ge3, a coarser mesh of k-points may change the gradient by up to a quarter, or by 0.04 × 10²¹ V/m² where it is small.", "Where the asymmetry is near 1, Vzz's sign and axis say little."]}, "run_times": {"this_property": ["r²SCAN single point with electric field gradients, 2 runs (6 atoms): 22 s (1,080 k-points) and 37 s (2,304 k-points) on 16 vCPUs (AMD EPYC).", "r²SCAN single point (6 atoms, 540 k-points): 55 s on 4 vCPUs (AMD EPYC).", "Together these used 19 vCPU-minutes."]}}